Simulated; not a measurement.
{"title": "The residual resistivity of Pd2Si (Fe2P type) with O between the sites, 3.2 for each 100 of all its sites", "composition, at.%": {"Si": 32.3, "Pd": 64.6, "O": 3.1}, "the perfect crystal": "Pd2Si (Fe2P type), P-62m (189)", "series": ["The residual resistivity of Pd2Si (Fe2P type) with O between the sites", "The residual resistivity of Pd2Si (Fe2P type) with defects, about 3 for each 100 of all the crystal's sites", "The residual resistivity of conductors with O between the sites, about 3 for each 100 of all the crystal's sites"], "method": "The Kubo–Greenwood formula, summed by our own script on the levels and velocities of plane-wave PAW DFT in VASP 6.6.1, in r²SCAN, PBEsol and LDA, all on structures that PBEsol relaxed at 520 eV on 2×2×2 k-points. Each method has one self-consistent run on each cell, on 8 other inequivalent k-points, at 400 eV, with a Gaussian smearing of 0.1 eV and the PBE PAW datasets O, Si and Pd. These cells have no spin, since PBEsol, begun with parallel moments, had kept none over 0.15 μB by the end of its relaxation, though its iterations can lose weak ones. A periodic cell conducts perfectly by itself, so each one's conductivity, as a mean over directions, was summed with an added scattering rate η of 0.1 to 0.5 eV (a Lorentzian's half width), and fitted to 1/(ρ + aη) + cη. The result is the cells' mean ρ, and the extrapolation is our own. The atoms are at rest, so it leaves out phonons, as well as grain boundaries, surfaces, spin–orbit coupling and localisation beyond the cell.", "structures found by": "Three supercells of different shapes each had 63 Si and 126 Pd sites. In each, 6 O atoms were put at random, but at least 2.45 Å apart, on images of one place. That place is the lowest that the learned potential PET-MAD found for a lone one, by relaxing it from 8 holes and points between neighbours. Each guest's neighbours began displaced as the lone one's are, some by over 0.6 Å. Each cell was shaken and relaxed on PET-MAD, and PBEsol then relaxed its atoms and its cell. The disorder is frozen in, and wasn't annealed. We didn't calculate whether the crystal would hold so much, or would hold it in this form, so a real film may instead have other defects, clusters or a second phase.", "our tests": "We compared about 680 of our results with about 3 defects for each 100 sites, in PBEsol, with the dilute limit by another method and program, which they needn't match exactly. In hosts with ample carriers, about 530 defects with no spin gave a median of 0.99 times that limit, with four fifths between 0.78 and 1.22 times, and all between 0.3 and 2.5. Another 70 weak scatterers, whose limit is under 5 µΩ·cm, gave 0.8 to 2.3 times, and 34 that were run with spin 0.2 to 1.9. In semimetals and other hosts with few carriers, 46 gave 0.1 to 3.3 times. That leaves out the cases that we call unresolved and ten whose guests lay in another place, and no larger amount was compared. The functionals share these errors, so their spread is no bound on them.", "lab check": "This method narrowly passed its lab check on crystals. r²SCAN (or PBEsol, for three with moments) was off by a factor of 1.32 on average, where our limit for passing is 1.35, against the measured residual resistivities of 21 crystals with 2 to 26% of vacancies or solutes. It gave 0.6 to 1.3 times the measured value, but 3.5 times for one nitride whose perfect crystal is unstable. It put in the right order all ten pairs that differ only in amount, and whose measured values differ by over 20%. None had interstitials or exchanged atoms, and none was of NiAl, TiN, Ru, Mo, Rh or Ir.", "doubts": ["Some of these results are doubtful; see the notes after them."], "results": {"r²SCAN": {"the residual resistivity, in µΩ·cm": 117, "the same from each cell alone, µΩ·cm": [99.1, 130, 123], "the same from η of 0.2 to 0.6 eV, µΩ·cm": 124, "the same for the perfect crystal, which should give zero, µΩ·cm": 3.5, "states at the Fermi level, per eV and atom": 0.23, "the perfect crystal's states there": 0.18}, "PBEsol": {"the residual resistivity, in µΩ·cm": 117, "the same from each cell alone, µΩ·cm": [100, 128, 123], "the same from η of 0.2 to 0.6 eV, µΩ·cm": 124, "the same for the perfect crystal, which should give zero, µΩ·cm": 4.0, "states at the Fermi level, per eV and atom": 0.24, "the perfect crystal's states there": 0.19}, "LDA": {"the residual resistivity, in µΩ·cm": 117, "the same from each cell alone, µΩ·cm": [100, 127, 123], "the same from η of 0.2 to 0.6 eV, µΩ·cm": 123, "the same for the perfect crystal, which should give zero, µΩ·cm": 4.0, "states at the Fermi level, per eV and atom": 0.25, "the perfect crystal's states there": 0.19}}, "the methods' range, as % of their mean": 0, "the resistivity over the number of defects for each 100 of all the sites, µΩ·cm": {"r²SCAN": 37, "PBEsol": 37, "LDA": 37}, "each element's rough share of the states at the Fermi level within the atoms' spheres, in r²SCAN, %": {"Si": 13, "Pd": 83, "O": 3}, "the relaxed cells, in PBEsol": {"density, g/cm³": 9.44, "the perfect crystal's density, g/cm³": 9.6, "swelling over the perfect crystal with as many sites, % by volume (unsure by 0.5 points or more)": 2.3, "a guest's mean number of host atoms within 1.25 times its distance from the second nearest": {"Si": 2.0, "Pd": 0.1}, "the largest principal strain of any cell against the perfect crystal, at equal volumes, % (unsure by up to 2 points)": 3.0, "rms move of the atoms from their sites, Å": 0.22, "shortest and typical distance from an atom of the first element to the nearest of the second, Å": {"O–O": [3.18, 5.13], "O–Si": [1.7, 1.73], "O–Pd": [2.22, 2.33], "Si–Si": [2.91, 3.37], "Si–Pd": [2.31, 2.4], "Pd–Pd": [2.64, 2.78]}}, "the first cell": {"vectors, Å": [[0.002, -11.294, 6.954], [-9.792, 5.648, 6.953], [-9.784, -5.64, -10.423]], "atoms, Å": [["O", -3.45, -9.85, 2.03], ["O", -6.24, -7.41, 9.32], ["O", -12.85, -7.11, 4.67], ["O", -12.81, -7.35, -2.44], ["O", -3.89, -1.71, 1.19], ["O", -9.44, 1.53, 8.72], ["Si", -13.02, -7.52, -0.72], ["Si", -9.75, -9.44, 0.16], ["Si", -13.0, -11.27, 1.77], ["Si", -13.06, -7.56, 3.01], ["Si", -9.77, -9.42, 3.4], ["Si", -13.06, -0.02, -1.71], ["Si", -16.3, -1.86, 0.33], ["Si", -13.0, -3.73, 0.18], ["Si", -16.28, -5.71, 1.77], ["Si", -6.54, -7.51, -3.41], ["Si", -13.05, -3.74, 3.46], ["Si", -6.59, -11.2, -1.75], ["Si", -6.55, -7.51, -0.06], ["Si", -13.08, -3.75, 7.32], ["Si", -6.44, -11.39, 1.72], ["Si", -6.55, -7.57, 3.71], ["Si", -3.25, -9.45, 3.68], ["Si", -6.65, -11.26, 5.2], ["Si", -9.79, -13.15, -0.03], ["Si", -16.33, 1.85, 0.0], ["Si", -9.73, -5.56, -5.24], ["Si", -9.81, -1.89, -3.43], ["Si", -6.55, -3.75, -3.41], ["Si", -9.85, -5.71, -1.73], ["Si", -9.83, -1.91, -0.03], ["Si", -6.58, -3.76, -0.11], ["Si", -9.71, -5.6, 1.74], ["Si", -9.82, -1.91, 3.5], ["Si", -6.61, -3.8, 3.6], ["Si", -9.79, -5.73, 5.24], ["Si", -9.83, -1.92, 6.81], ["Si", -6.52, -3.75, 6.84], ["Si", -9.75, -5.62, 8.72], ["Si", -9.75, -1.9, 10.56], ["Si", -16.3, -9.39, 0.08], ["Si", -9.75, -5.66, 12.2], ["Si", -13.09, -7.57, 6.35], ["Si", -9.82, -9.48, 7.04], ["Si", -13.06, 0.03, 1.78], ["Si", -13.05, 3.71, 3.5], ["Si", -9.82, 1.84, 3.5], ["Si", -13.04, -0.02, 5.25], ["Si", -3.19, -1.9, -0.37], ["Si", -9.82, 1.86, 7.03], ["Si", -3.39, -5.71, 1.77], ["Si", -3.34, -1.81, 2.9], ["Si", -9.8, -9.34, -6.99], ["Si", -3.22, -5.61, 5.16], ["Si", -13.05, -7.52, -4.12], ["Si", -9.79, -9.4, -3.55], ["Si", -13.04, -11.26, -1.77], ["Si", -6.49, -7.52, 7.59], ["Si", -3.24, -9.42, 6.8], ["Si", -6.54, 0.0, 1.77], ["Si", -6.59, -7.56, 10.99], ["Si", -13.03, -3.65, -6.83], ["Si", -6.6, -0.02, 5.24], ["Si", -16.26, -1.85, -3.44], ["Si", -13.04, -3.75, -3.51], ["Si", -16.19, -5.62, -1.7], ["Si", -9.75, -13.16, -3.43], ["Si", -16.33, -9.41, 3.57], ["Si", -9.79, -5.59, -8.68], ["Pd", -8.27, -11.32, 0.06], ["Pd", -15.27, -7.12, 0.0], ["Pd", -12.26, -9.69, 0.02], ["Pd", -10.52, -11.27, 1.72], ["Pd", -14.5, -9.12, 1.87], ["Pd", -10.94, -7.92, 1.8], ["Pd", -8.28, -11.34, 3.38], ["Pd", -15.48, -7.11, 3.57], ["Pd", -12.21, -9.79, 3.49], ["Pd", -10.49, 0.05, -1.75], ["Pd", -14.57, -9.3, 5.27], ["Pd", -10.7, -8.11, 5.33], ["Pd", -11.54, -5.74, 0.08], ["Pd", -8.88, -7.06, -6.92], ["Pd", -15.44, -4.14, 0.2], ["Pd", -13.74, -5.56, 1.84], ["Pd", -7.95, -9.12, -5.28], ["Pd", -14.26, -2.2, 1.83], ["Pd", -11.43, -5.6, 3.39], ["Pd", -8.9, -7.1, -3.53], ["Pd", -15.53, -4.12, 3.46], ["Pd", -13.69, -5.06, 5.44], ["Pd", -7.88, -9.07, -1.74], ["Pd", -14.4, -2.24, 5.22], ["Pd", -11.44, -5.67, 7.0], ["Pd", -8.87, -7.09, 0.08], ["Pd", -5.79, -9.78, 0.08], ["Pd", -13.6, -6.46, 8.43], ["Pd", -7.82, -9.06, 1.78], ["Pd", -4.97, -7.67, 1.75], ["Pd", -11.48, -5.73, 10.5], ["Pd", -8.87, -7.09, 3.48], ["Pd", -5.75, -9.82, 3.53], ["Pd", -4.0, -11.27, 5.21], ["Pd", -8.01, -9.17, 5.22], ["Pd", -4.49, -7.95, 5.21], ["Pd", -14.77, -0.09, 0.07], ["Pd", -12.15, -12.7, -0.01], ["Pd", -8.92, -4.1, -7.0], ["Pd", -7.21, -5.5, -5.18], ["Pd", -10.98, -3.32, -5.25], ["Pd", -7.7, -13.6, 1.74], ["Pd", -5.0, -5.65, -3.41], ["Pd", -12.16, -1.5, -3.45], ["Pd", -8.96, -4.14, -3.42], ["Pd", -7.27, -5.65, -1.75], ["Pd", -11.18, -3.51, -1.71], ["Pd", -7.9, -2.19, -1.79], ["Pd", -5.01, -5.63, -0.1], ["Pd", -12.18, -1.47, 0.02], ["Pd", -8.95, -4.14, -0.06], ["Pd", -7.2, -5.51, 1.75], ["Pd", -10.99, -3.37, 1.71], ["Pd", -7.76, -2.29, 1.76], ["Pd", -5.01, -5.71, 3.61], ["Pd", -12.17, -1.48, 3.53], ["Pd", -8.98, -4.15, 3.54], ["Pd", -7.24, -5.6, 5.24], ["Pd", -11.15, -3.45, 5.23], ["Pd", -7.83, -2.23, 5.19], ["Pd", -4.98, -5.76, 6.9], ["Pd", -12.3, -1.56, 6.99], ["Pd", -8.95, -4.14, 6.84], ["Pd", -7.23, -5.25, 8.61], ["Pd", -10.74, -3.25, 8.68], ["Pd", -7.64, -2.31, 8.7], ["Pd", -14.7, -11.3, 0.14], ["Pd", -2.45, -7.18, 3.49], ["Pd", -8.91, -4.18, 10.49], ["Pd", -16.99, -11.2, 1.79], ["Pd", -1.23, -9.07, 5.16], ["Pd", -17.48, -7.92, 1.74], ["Pd", -8.3, -0.1, 0.04], ["Pd", -5.73, -12.8, -0.2], ["Pd", -12.26, -9.75, 6.96], ["Pd", -10.53, 0.04, 1.76], ["Pd", -14.51, 2.15, 1.79], ["Pd", -10.95, -7.94, 8.74], ["Pd", -8.3, -0.08, 3.49], ["Pd", -5.66, -12.76, 3.53], ["Pd", -12.21, 1.49, 3.53], ["Pd", -10.49, -0.02, 5.31], ["Pd", -4.54, -3.42, -1.72], ["Pd", -10.95, 3.31, 5.33], ["Pd", -8.22, -0.1, 7.0], ["Pd", -5.8, -1.45, -0.11], ["Pd", -2.42, -4.2, 0.1], ["Pd", -10.47, -0.48, 8.7], ["Pd", -4.99, -3.66, 1.84], ["Pd", -1.21, -2.09, 1.74], ["Pd", -17.92, -5.73, 0.01], ["Pd", -5.64, -1.49, 3.57], ["Pd", -2.48, -4.04, 3.34], ["Pd", -10.46, -11.14, -5.42], ["Pd", -4.65, -3.52, 5.23], ["Pd", -10.96, -7.91, -5.26], ["Pd", -8.29, -11.29, -3.54], ["Pd", -5.64, -1.47, 6.89], ["Pd", -12.19, -9.8, -3.55], ["Pd", -10.49, -11.17, -1.75], ["Pd", -14.63, -9.27, -1.7], ["Pd", -10.66, -8.15, -1.62], ["Pd", -1.72, 0.02, -0.07], ["Pd", -8.78, -7.12, 7.07], ["Pd", -5.78, -9.76, 6.95], ["Pd", -3.95, 0.51, 1.87], ["Pd", -8.11, 2.03, 1.74], ["Pd", -4.12, -8.04, 8.51], ["Pd", -11.54, -5.63, -6.9], ["Pd", -8.92, -7.14, 10.49], ["Pd", -5.8, 1.49, 3.61], ["Pd", -13.75, -5.49, -5.21], ["Pd", -8.02, 2.1, 5.28], ["Pd", -14.25, -2.24, -5.19], ["Pd", -11.45, -5.59, -3.61], ["Pd", -18.65, -1.48, -3.44], ["Pd", -15.5, -4.16, -3.52], ["Pd", -13.7, -5.16, -1.61], ["Pd", -17.09, -3.04, -1.59], ["Pd", -14.27, -2.27, -1.71], ["Pd", -14.74, -11.36, 3.48], ["Pd", -12.05, -12.71, -3.61], ["Pd", -18.73, -9.77, 3.49], ["Pd", -16.99, 0.05, -1.74], ["Pd", -11.11, -14.71, -1.76], ["Pd", -7.9, -13.45, -1.78]]}, "notes_on_the_results": {"doubts": ["In our other runs, in r²SCAN, this crystal distorted easily beside a defect, so part of the value may come from the host's own distortion.", "In the relaxation up to 5 of a cell's atoms on sites moved by over 0.6 Å, so many of its defects may have changed their form, and the name says only how they began.", "A cell changed its shape by 3%, which a film's surroundings might not allow."]}, "run_times": ["relaxations with the learned potential PET-MAD, and not DFT, 5 runs (55 to 195 atoms): 47 to 841 s each on 4 vCPUs (AMD EPYC, Intel Xeon).", "PBEsol test for moments, in VASP, 4 runs (189 to 195 atoms): 1,687 to 2,097 s each on 32 vCPUs (AMD EPYC, Intel Xeon).", "PBEsol relaxation, in VASP, 9 runs (189 to 195 atoms): 986 to 6,630 s each on 32 vCPUs (AMD EPYC).", "r²SCAN single point with optical matrix elements, in VASP, 6 runs (189 to 195 atoms): 1,307 to 3,490 s each on 32 vCPUs (AMD EPYC, Intel Xeon).", "PBEsol single point with optical matrix elements, in VASP, 6 runs (189 to 195 atoms): 733 to 2,056 s each on 32 vCPUs (AMD EPYC, Intel Xeon).", "LDA single point with optical matrix elements, in VASP, 6 runs (189 to 195 atoms): 837 to 2,541 s each on 32 vCPUs (AMD EPYC, Intel Xeon)."]}